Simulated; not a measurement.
{"formula": "Tl5LaBr8", "space_group": "I-4", "property": "relaxed structure and formation energy", "method": {"name": "r²SCAN+rVV10", "program": "our DFT code"}, "notes": ["A learned potential took the relaxation's first steps, and DFT finished it. No distortion of lower symmetry was looked for, except any that an order of spins or orbitals brings, so the crystal may be unstable against one.", "The values with spin–orbit coupling rest on a further run, with no atom moved. All the others leave it out. In our tests on six compounds, our DFT code and VASP differed by 0.01 eV per atom on average in the coupling's effect on the formation energy.", "The hull is built from a list of measured and predicted phases of these elements, in the same method. Most of those were relaxed by a learned potential and then loosely by DFT, which in a few left the potential's cell as it was.", "Without spin–orbit coupling, which lowers free atoms of Tl, Pb, Bi and Po, the cohesive energy is too high.", "A label such as Tl1 counts that element's sites, in the structure's order.", "Our list of phases has no other structure of this formula, so none was compared.", "Without spin–orbit coupling, the gap in r²SCAN+rVV10 of a halide of Tl or Pb is typically about 10% too narrow.", "With spin–orbit coupling a gap in r²SCAN+rVV10 is usually too narrow, so it needn't be nearer the real one than the gap without."], "structure": {"cell": {"a": 9.593, "c": 9.794}, "sites": [["Tl", "2a", 0, 0, 0], ["Tl", "8g", 0.1166, 0.2581, 0.6397], ["La", "2c", 0, 0.5, 0.25], ["Br", "8g", 0.0689, 0.3298, 0.983], ["Br", "8g", 0.073, 0.199, 0.3189]], "relaxed_in": "r²SCAN+rVV10", "before_relaxation": {"source": "a calculated one from the Alexandria database", "space_group": "I-4", "cell": {"a": 9.842, "c": 10.041}, "sites": [["Tl", "2a", 0, 0, 0], ["Tl", "8g", 0.1236, 0.2589, 0.6334], ["La", "2c", 0, 0.5, 0.25], ["Br", "8g", 0.065, 0.3301, 0.9843], ["Br", "8g", 0.0713, 0.2074, 0.3193]]}}, "values": {"formation_energy_eV_per_atom": -1.338, "energy_above_hull_meV_per_atom": 16, "cohesive_energy_eV_per_atom": 3.33, "band_gap_eV": 3.21, "gap_is_direct": false, "least_direct_gap_eV": 3.24, "density_g_per_cm3": 6.63, "volume_Å3_per_atom": 32.19, "magnetic_order": "none", "formation_energy_with_spin_orbit_eV_per_atom": -1.276, "band_gap_with_spin_orbit_eV": 2.93, "least_direct_gap_with_spin_orbit_eV": 3.05, "dimensions_of_bonding": 3, "is_polar": false, "nearest_neighbours_Å": {"La–Br": 3.05, "Tl–Br": 3.22}, "neighbours": {"Tl1": "8 Br (4 at 3.24 and 4 at 3.73 Å)", "Tl2": "8 Br at 3.22 to 3.53 Å", "La": "8 Br (4 at 3.05 and 4 at 3.15 Å) [distorted LaBr₈ triangular dodecahedron]", "Br1": "1 La at 3.15 Å and 5 Tl at 3.24 to 3.49 Å", "Br2": "1 La at 3.05 Å and 5 Tl at 3.22 to 3.73 Å"}, "lowest_mixture_of_other_formulas": [{"formula": "Tl2LaBr5", "space_group": "Pnma", "share_of_atoms": 0.571, "formation_energy_eV_per_atom": -1.655, "structure_is_from": "Alexandria"}, {"formula": "TlBr", "space_group": "Pm-3m", "share_of_atoms": 0.429, "formation_energy_eV_per_atom": -0.954, "structure_is_from": "the Materials Project"}], "energy_above_that_mixture_meV_per_atom": 16}, "notes_on_the_results": {"notes": ["Through its 8 Br, Tl1 shares faces with 8 Tl, edges with 4 La, and corners with 8 Tl. Through its 8 Br, Tl2 shares faces with 6 Tl and 2 La, edges with 4 Tl, and corners with 6 Tl and 2 La. Through its 8 Br, La shares faces with 8 Tl, edges with 4 Tl, and corners with 8 Tl.", "The formation energy is relative to hcp Tl, double hcp La and solid Br₂.", "No moments survive from a start with parallel spins.", "The band gap is indirect, from a point near k = (0.39, 0.48, 0.5) to the zone-boundary point k = (0.5, 0, 0.5). At their nearest, the two edges' k-points lie 0.25 Å⁻¹ apart. The least direct gap lies at a point near k = (0.28, 0.48, 0.5). Here k is in the reciprocal axes of the conventional cell."], "on_the_method": {"known_error": "On compounds with a large volume per atom in our tests, it missed measured formation enthalpies by 0.06 eV per atom and volumes by 1.7% on average. Its competing phases and elements may have used any of our builds. Put on one zero, their energies agreed within 0.13 meV per atom in nine of ten, but about one magnetic run in fifty ended in another state."}}, "run_times": {"relaxation_and_ground_state": ["The learned potential PET-MAD, first guess at the structure, which DFT may not use (14 atoms): 9 s on 4 vCPUs (AMD EPYC).", "Our DFT code, r²SCAN+rVV10 single point, 2 runs (14 atoms): 11 s (16 k-points) and 28 s (3×3×3 k-mesh, spin-polarised) on 4 vCPUs (Intel Xeon).", "Our DFT code, r²SCAN+rVV10 relaxation, 2 runs (14 atoms): 7 s (96 k-points, 2 steps) and 15 s (3×3×3 k-mesh, 6 steps) on 16 vCPUs.", "Our DFT code, r²SCAN+rVV10 single point with band energies, 3 runs (14 atoms, 3×3×3 k-mesh): from 8 s (bands at 36 k-points) to 16 s (bands at 37 k-points) on 16 vCPUs (Intel Xeon), summing to 39 s.", "Our DFT code, r²SCAN+rVV10 single point with band energies (14 atoms, 3×3×3 k-mesh, bands at 8 k-points): 18 s on 4 vCPUs (Intel Xeon).", "Our DFT code, r²SCAN+rVV10+SOC single point with band energies, 2 runs (14 atoms, 16 k-points): 23 s (with a search for the band edges over many further k-points) and 29 s (bands at 10 k-points) on 16 vCPUs (Intel Xeon).", "Together these used 35 vCPU-minutes."]}}